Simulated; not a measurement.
{"reaction": "SiF2 → SiF + F", "what": "Loss of F from silicon difluoride as a radical, in the gas", "about": "Each species is calculated as one uncharged molecule in vacuum, in its lowest form found, whatever its form in a real solid, liquid or vapour. Molecules are chosen to fill series, and some have never been made.", "series": ["Loss of F from MF2 as a radical, in the gas", "Loss of X from SiX2 as a radical, in the gas", "Loss of F from SiFₙ as a radical, in the gas"], "method": {"program": "The DFT code, in Gaussian basis sets, with all electrons and scalar relativity (X2C).", "structures": "Shapes, conformers and spins were searched with the learned potential OrbMol-v2. The lowest few of each spin were then relaxed in PBE0-D3(BJ), which also gave the harmonic vibrations. That used x2c-TZVPPall on C and H, and the energies' basis on other atoms.", "energies": "Single points on those structures, each with a search for lower electronic states, in x2c-TZVPPall (quadruple zeta from K on) with added diffuse functions, and with no counterpoise correction. Open shells are unrestricted, and so is a singlet where that lowers it. Each species has the spin that is lowest in ωB97M-V, which is the main method. ωB97M(2) is a double hybrid.", "CCSD(T)": "On restricted Hartree–Fock orbitals, in x2c-TZVPPall, plus MP2's change on going to x2c-QZVPPall with added diffuse functions. Hf to Hg instead have cc-pwCVTZ-PP and cc-pwCVQZ-PP, with core potentials. The valence is correlated, with any shells just under it, and the rest is frozen. It isn't extrapolated to a complete basis.", "thermal_terms": "An ideal gas at 1 bar, of rigid rotors with PBE0-D3(BJ)'s unscaled harmonic vibrations. The entropy of modes under about 100 cm⁻¹ is damped by Grimme's formula. Only one conformer counts, so entropies and free energies of floppy molecules are rough. All the methods share these terms, and the spin–orbit shift.", "charges_and_bond_orders": "Intrinsic charges and spin populations come from the DFT code's own form of intrinsic atomic orbitals, and bond orders are Wiberg–Mayer indices in similar orbitals.", "spin_orbit_coupling": "Only degenerate radicals' first-order lowering is counted, from their PBE0 orbitals, or for a free atom from the DFT code's built-in PBE atom."}, "check_against_measurements": "On 36 measured main-group bond enthalpies (nearly all to H, halogens or alkyls, and none of them to Ga or In), ωB97M-V is off by a mean of 10 kJ/mol (3.1%), and passes the marks that were set beforehand. Its changes between like molecules are 18% off, and 40 of the 40 clear ones have the right sign. The other methods' mean errors are PBE0-D3(BJ) 4.7% on 39, r²SCAN-D4 5.4% on 39, ωB97M(2) 3.3%, CCSD(T) 3.3% on 38. Cases that the two ωB97M functionals were probably fitted to don't count for those.", "check_of_the_search": "Of 139 random reactions that were searched again, with 2.5 times the effort and other random starts, 0 of 263 species and 2 of 32 saddles came out over 4 kJ/mol lower. The largest fall in a barrier was 41 kJ/mol (13%). The reaction enthalpies moved by a mean of 0.1 kJ/mol (0.04%). That leaves out 1 whose repeat hadn't ended.", "products_less_reactants": {"enthalpy_at_298_K_kJ_per_mol": {"ωB97M-V": 647.5, "PBE0-D3(BJ)": 621.4, "r²SCAN-D4": 633.5, "ωB97M(2)": 642.7, "CCSD(T)": 640.8}, "agreement": "The 5 values agree on its sign. They span 26 kJ/mol, or 4% of ωB97M-V's.", "its_parts_kJ_per_mol": {"ωB97M-V electronic energy": 652.6, "spin–orbit shift": -2.6, "PBE0-D3(BJ) zero-point energy": -7.2, "heating to 298 K": 4.7}, "PBE0-D3(BJ)_entropy_at_298_K_J_per_mol_K": 128, "ωB97M-V_Gibbs_energy_at_1_bar_kJ_per_mol": {"298 K": 610, "500 K": 583, "700 K": 557}, "D3(BJ)_dispersion's_part_of_PBE0's_value_kJ_per_mol": 1.3}, "the_broken_bond_in_PBE0-D3(BJ)": {"ligand": "F", "distances_Å": {"Si–F": 1.602}, "bond_order": 0.76, "relaxed_force_constant_N_per_m": 484, "ligand's_intrinsic_charge_e": -0.55, "ligand's_Bader_charge_e": -0.87, "electronic_energy_to_part_the_unrelaxed_fragments_kJ_per_mol": 626, "their_relaxation_afterwards_kJ_per_mol": {"the rest": 0, "the ligand": 0}}, "ceilings_on_the_rate": {"method": "A rough ceiling, as no path was searched: the equilibrium constant, times the rate at which the two products would rejoin if every collision of hard spheres 5 Å across did so, and at most kT/h. A barrier to rejoining, a change of spin or the need to line up makes the real rate lower, perhaps by powers of ten. It's the forward rate alone, in the high-pressure limit, so a small molecule at a reactor's pressure can be far slower, and a surface far faster. The rates aren't checked against measurements, and an error of 10 kJ/mol changes one 8-fold at 300 °C. The methods share their entropies, whose error can be tenfold too, and isn't in the spread.", "200 °C": {"log10_of_the_rate_per_s": {"ωB97M-V": -54.8, "PBE0-D3(BJ)": -51.9, "r²SCAN-D4": -53.2, "ωB97M(2)": -54.2, "CCSD(T)": -54.0}, "spread_across_methods_in_powers_of_ten": 2.9, "in_ωB97M-V": {"set_by": "the products' parting", "ΔH_kJ_per_mol": 649, "log10_of_the_prefactor_of_exp(−ΔH/RT)_per_s": 16.9}}, "300 °C": {"log10_of_the_rate_per_s": {"ωB97M-V": -42.3, "PBE0-D3(BJ)": -39.9, "r²SCAN-D4": -41.0, "ωB97M(2)": -41.9, "CCSD(T)": -41.7}, "spread_across_methods_in_powers_of_ten": 2.4, "in_ωB97M-V": {"set_by": "the products' parting", "ΔH_kJ_per_mol": 649, "log10_of_the_prefactor_of_exp(−ΔH/RT)_per_s": 16.9}}, "400 °C": {"log10_of_the_rate_per_s": {"ωB97M-V": -33.5, "PBE0-D3(BJ)": -31.5, "r²SCAN-D4": -32.5, "ωB97M(2)": -33.2, "CCSD(T)": -33.0}, "spread_across_methods_in_powers_of_ten": 2.0, "in_ωB97M-V": {"set_by": "the products' parting", "ΔH_kJ_per_mol": 650, "log10_of_the_prefactor_of_exp(−ΔH/RT)_per_s": 16.9}}}, "species": [{"species": "SiF2", "name": "silicon difluoride", "formula": "F2Si", "spin": "singlet", "spins_tried": ["singlet", "triplet"], "starts_relaxed": {"by the learned potential": 14, "by DFT, until clearly higher": 6}, "in_PBE0-D3(BJ)": {"bonds_to_the_centre": [{"ligand": "F", "count": 2, "distances_Å": {"Si–F": 1.602}, "bond_order": 0.76, "relaxed_force_constant_N_per_m": 484, "ligand's_intrinsic_charge_e": -0.55}], "angles_degrees": {"F–Si–F": [101]}, "centre's_charge_e": {"intrinsic": 1.09, "Bader": 1.74}, "dipole_moment_D": 1.12, "highest_filled_level_eV": -8.38, "orbital_gap_eV": 6.16, "zero_point_energy_kJ_per_mol": 12.2, "entropy_at_298_K_J_per_mol_K": 257, "strongest_harmonic_infrared_bands_[cm⁻¹,km/mol]": [[336, 17], [846, 133], [860, 175]], "atoms_Å": "Si 0.000 0.000 0.000; F 0.879 0.233 -1.319; F 1.005 -0.890 0.874"}}, {"species": "SiF", "name": "silicon monofluoride", "formula": "FSi", "spin": "doublet", "⟨S²⟩_in_ωB97M-V": 0.752, "spins_tried": ["doublet", "quartet"], "starts_relaxed": {"by the learned potential": 18, "by DFT, until clearly higher": 2}, "in_PBE0-D3(BJ)": {"bonds_to_the_centre": [{"ligand": "F", "count": 1, "distances_Å": {"Si–F": 1.612}, "bond_order": 0.82, "relaxed_force_constant_N_per_m": 473, "ligand's_intrinsic_charge_e": -0.53}], "centre's_charge_e": {"intrinsic": 0.53, "Bader": 0.88}, "centre's_intrinsic_spin_population": 0.95, "dipole_moment_D": 0.84, "highest_filled_level_eV": -5.03, "orbital_gap_eV": 2.22, "zero_point_energy_kJ_per_mol": 5.0, "entropy_at_298_K_J_per_mol_K": 226, "strongest_harmonic_infrared_bands_[cm⁻¹,km/mol]": [[842, 138]], "atoms_Å": "Si 0.000 0.000 0.000; F -0.198 0.719 1.429"}}, {"species": "F", "name": "fluorine atom", "formula": "F", "smiles": "[F]", "spin": "doublet", "⟨S²⟩_in_ωB97M-V": 0.752}], "run_times": ["search over shapes, conformers and spins, with the learned potential OrbMol-v2, 2 runs (2 to 3 atoms): 9 to 14 s each on 4 vCPUs (AMD EPYC).", "PBE0-D3(BJ) relaxations and vibrations, in the DFT code, 3 runs (1 to 3 atoms): 4 to 30 s each on 4 vCPUs (AMD EPYC).", "single points in four functionals, with PBE0's charges and bond orders, in the DFT code, 3 runs (1 to 3 atoms): 3 to 13 s each on 4 vCPUs (AMD EPYC).", "CCSD(T) in a triple-zeta basis, and MP2 in a quadruple-zeta one, in the DFT code, 3 runs (1 to 3 atoms): 4 to 7 s each on 4 vCPUs (AMD EPYC).", "PBE0-D3(BJ) single points of the two unrelaxed fragments, in the DFT code (2 atoms): 5 s on 4 vCPUs (AMD EPYC)."]}